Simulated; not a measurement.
{"formula": "BaSrNi2O6", "space_group": "P-6m2", "property": "orbital make-up of the electronic states", "method": {"name": "r²SCAN+U (U = 2.4 eV on Ni), with Löwdin's projections of the states", "program": "our DFT code", "known_error": "In our tests on eleven compounds of Cr to Ni, VASP's U, which acts on other orbitals than our DFT code's, gave the d states 1 to 9 points more of the valence edge, in one made the lowest empty state another band's, and moved the d states' centre up by up to 0.4 eV and the anion's p down by up to 0.6 in the five where those were compared, while another choice of orbitals often changes a share by 10 to 60% of itself."}, "notes": ["Our DFT code projects the states on free atoms' orbitals, made orthogonal by Löwdin's method, and our own script averages over energy, so counts and shares are approximate.", "A shell's centre is the mean energy of the middle 80% of its filled states, over all its element's atoms, and its marks are the means around their 10% and 90% points. Its count includes its share of the bonds, so a formally empty shell has one too.", "What a shell has below the lowest energy that is counted, as in the 2s bands of N, O and F, is left out, so its count can be short.", "Energies are from the valence-band top, and states are counted down to −12 eV, or −17 for Ba 5p. A shell may have gaps between its marks, so its centre is a mean and needn't be a level. Weight in a distant band can pull a mark far out, and the centre too.", "The U lowers the filled states of the shell that it acts on and raises the empty ones, so these figures depend on its size.", "The shares of the highest filled and the lowest empty state are means over any states that are degenerate with them. Those within 0.3 eV can differ, since a flatter band nearby can outweigh that state.", "The rest of the states lies in shells that aren't named, such as most elements' outer s, or in no orbital, as between the atoms. Most metals' empty p shells aren't projected on, so their neighbours' counts and shares take in part of that weight.", "The empty d shells of Ba and Sr are projected on for the shares, and not for the counts.", "The d shells of Ba and Sr are wide enough to take in part of the neighbours' states, so their weight in the filled states can be too high.", "These states are calculated without spin–orbit coupling, which would split Ba 5p.", "The remaining notes are on the crystal's structure and ground state.", "In a compound of low-spin Fe, Co or Ni without moments, the gap in r²SCAN+U can be too wide as well as too narrow."], "values": {"filled_shells": {"Ba 5p": {"electrons_per_atom": 5.9, "centre_eV": -10.22, "lower_mark_eV": -10.4, "upper_mark_eV": -8.7}, "Ni 3d": {"electrons_per_atom": 8.0, "centre_eV": -3.68, "lower_mark_eV": -5.5, "upper_mark_eV": -1.2}, "O 2p": {"electrons_per_atom": 5.0, "centre_eV": -2.29, "lower_mark_eV": -5.0, "upper_mark_eV": -0.4}}, "shares_within_0.3_eV_of_the_valence_band_top_percent": {"O 2p": 83, "Ni 3d": 13, "Ba 5d": 1, "the rest": 3}, "shares_within_0.3_eV_of_the_conduction_band_bottom_percent": {"O 2p": 47, "Ni 3d": 46, "Ba 5d": 2, "Sr 4d": 2, "the rest": 4}, "shares_of_the_highest_filled_state_percent": {"O 2p": 93, "Ni 3d": 4, "the rest": 2}, "shares_of_the_lowest_empty_state_percent": {"Ni 3d": 47, "O 2p": 43, "Sr 4d": 2, "Ba 5d": 2, "the rest": 6}}, "structure": {"cell": {"a": 5.527, "c": 4.759}, "sites": [["Ba", "1a", 0, 0, 0], ["Sr", "1d", "1/3", "2/3", 0.5], ["Ni", "2i", "2/3", "1/3", 0.2498], ["O", "3j", 0.5162, 0.4838, 0], ["O", "3k", 0.8164, 0.1836, 0.5]], "relaxed_in": "r²SCAN+U (U = 2.4 eV on Ni)", "starting_structure": "a calculated one, made by putting other elements into a structure from the Materials Project or the Crystallography Open Database and relaxing it with the learned potential PET-OMat"}, "ground_state": {"method": "r²SCAN+U", "program": "our DFT code", "energy_above_hull_meV_per_atom": 21, "magnetic_order": "none"}, "notes_on_the_results": {"notes": ["The highest energy at which Ba 5p holds most of the states is −9.84 eV, and the next band begins 3.10 eV above that."]}, "run_times": {"this_property": ["Our DFT code, r²SCAN+U single point with density of states, 2 runs (10 atoms, 6×6×6 k-mesh, 12×12×12 k-mesh for the density of states): 16 to 18 s each on 16 vCPUs (AMD EPYC).", "Of these, the runs added for the analysis of the shells (methods run: r²SCAN+U) used 4.3 vCPU-minutes.", "Of these, the runs added for the analysis of the band edges (methods run: r²SCAN+U) used 4.8 vCPU-minutes.", "A calculation may also rest on runs that weren't added for it."]}}